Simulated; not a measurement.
{"formula": "Pb4GeTe5", "space_group": "I4", "property": "refractive index and optical absorption", "method": {"name": "r²SCAN+rVV10 by independent particles, moved to HSE06's gap, without excitons, local fields, phonons or spin–orbit coupling", "program": "dft", "known_error": "In our test on PbTe, whose gap spin–orbit coupling nearly closes, this method falsely made it a solar cell of 28% efficiency."}, "notes": ["If p, d or f levels of Pb and Te form a band edge, spin–orbit coupling mixes them, which can brighten a weak or forbidden transition, though not one that parity forbids.", "The onsets share the error of HSE06's gap. In our tests on 56 compounds of Tl, Pb or Bi, HSE06 without spin–orbit coupling missed the measured gap by 0.5 eV on average, and was usually too wide.", "Coordinates of k are in the reciprocal axes of the conventional cell.", "The remaining notes are on the crystal's structure and ground state.", "The ground state's two gaps alone don't show whether spin–orbit coupling has inverted the bands.", "Without spin–orbit coupling, the gap in r²SCAN+rVV10 of a compound of Pb, Bi or Po can be far wider than the real one, as it is in PbTe and Bi₂Te₃.", "With spin–orbit coupling a gap in r²SCAN+rVV10 is usually too narrow, unless the bands are inverted, so it needn't be nearer the real one than the gap without."], "caution": "Some of these results are doubtful; see the notes after them.", "values": {"refractive_index_at_long_wavelengths": 4.87, "electronic_permittivity": 23.7, "refractive_index_at_589_nm": 6.82, "refractive_index_at_589_nm_by_polarisation": {"across c": 6.78, "along c": 7.15}, "birefringence_at_long_wavelengths": 0.494, "birefringence_at_589_nm": 0.373, "abbe_number": null, "onset_of_direct_absorption_at_1_per_μm_eV": 1.31, "onset_above_band_gap_eV": 0.1, "onset_of_direct_absorption_at_10_per_μm_eV": 1.56, "direct_absorption_at_589_nm_per_μm": 89, "efficiency_of_an_ideal_solar_cell_0.5_μm_thick_by_direct_absorption_percent": 30.5}, "structure": {"cell": {"a": 10.099, "c": 6.457}, "sites": [["Pb", "8c", 0.0949, 0.3028, 0], ["Ge", "2a", 0, 0, 0.4697], ["Te", "2a", 0, 0, 0.0404], ["Te", "8c", 0.0977, 0.2852, 0.5131]], "relaxed_in": "r²SCAN+rVV10", "starting_structure": "a calculated one from the Alexandria database"}, "ground_state": {"method": "r²SCAN+rVV10", "program": "dft", "energy_above_hull_meV_per_atom": 26, "magnetic_order": "none"}, "notes_on_the_results": {"notes": ["Spin–orbit coupling takes much of HSE06's gap, so this spectrum, which lacks it, may be far from the real one.", "Every transition is moved up by 0.15 eV, which makes the least direct gap 1.21 eV, as in HSE06. That is also its band gap.", "The transition across r²SCAN+rVV10's least direct gap, at the zone-boundary point k = (0.5, 0, 0.5), is weak: its Kane energy 2|p|²/m is 0.76 eV, as a mean over polarisations (1.1 across c and 0.06 along c). The first transition at that point whose mean Kane energy is 1 eV or more lies 0.31 eV higher.", "The polarisations' onsets lie close together: their spread, from where one reaches 1 per μm to where all do, is 0.06 eV.", "Up to 8 eV, the mean ε₂, smoothed by 0.1 eV, has peaks of 59 at 2.2 eV, 4.5 at 6.4 eV and 4.3 at 7.5 eV.", "Light of 589 nm lies above the direct gap, so the index there is the real part of a complex one, which we haven't tested and which can change fast with the wavelength. The mean index doesn't rise from 656 nm to 486, where it is 7.28 and 4.32, so it has no Abbe number.", "Sunlight (AM1.5G) offers 39.6 mA/cm² above the band gap of 1.21 eV, of which a film 500 nm thick on a mirror, with no reflection at its front, absorbs 36.4. With only the radiative loss of a perfect absorber with that gap, a film's efficiency would be 30.5%.", "Spin–orbit coupling, which is left out, narrows the least direct gap by 0.81 eV, and may move the onsets by as much. A solar cell's efficiency could be far from this one.", "Spin–orbit coupling may invert these bands, which would make this spectrum's edge false."]}, "run_times": {"this_property": ["HSE06 single point with band energies (10 atoms, 45 k-points, bands at 5 k-points): 56 s on 16 vCPUs (Intel Xeon).", "r²SCAN+rVV10 single point with independent-particle optics (10 atoms, 48 k-points, 12-point k-mesh for the optics, 132 bands, k·p interpolation between the k-points): 47 s on 4 vCPUs (AMD EPYC).", "r²SCAN+rVV10 single point with independent-particle optics (10 atoms, 48 k-points, 1 k-point for the optics, 17 empty bands): 36 s on 4 vCPUs (AMD EPYC).", "Together these used 20 vCPU-minutes."]}}